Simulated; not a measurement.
{"formula": "Ba2SrRuO6", "space_group": "I4/m", "property": "surface energy and work function", "of": {"face": "(1 0 0)", "termination": "O, with O at 0.36 Å and Ba2SrRuO2 at 1.38 Å beneath it as cut"}, "method": {"name": "r²SCAN on a slab", "program": "dft", "known_error": "In our r²SCAN tests on four faces of Fe and Ni, work functions were 0.25 to 1.0 eV too low, and Fe's mean surface energy matched measurement; other magnets' are untested."}, "notes": ["The slab was started in the crystal's magnetic order, and no other was tried at the face.", "The surface stress is rough: in our test on one face of a metal, it went from 0.8 to 1.9 N/m with the mesh and the thickness.", "The moments are sizes, for each element's outermost atoms, however deep those lie. Each is within a sphere whose radius is about 0.4 of its atom's shortest bond, so a change in that bond at the face changes the value by that alone.", "The cut breaks 23.1 Ba–O (3.00 to 3.34 Å), 3.9 Ru–O (1.90 Å) and 3.9 Sr–O (2.40 Å) bonds per nm², for the two new faces together.", "The slab is bare and stoichiometric. A learned potential (PET-OMat) chose its cut and starting positions, from which r²SCAN relaxed it. A reconstruction may have been missed, and no other thickness was tried.", "The remaining notes are on the crystal's structure and ground state.", "Without a U, r²SCAN can turn an insulating oxide or halide with moments into a metal.", "r²SCAN can give a metal moments that are too large, or that the real one lacks, and can choose the wrong order."], "caution": "The crystal's structure or ground state is in some doubt; see the notes after the results.", "structure": {"cell": {"a": 5.974, "c": 8.695}, "sites": [["Ba", "4d", 0, 0.5, 0.25], ["Sr", "2a", 0, 0, 0], ["Ru", "2b", 0, 0, 0.5], ["O", "4e", 0, 0, 0.276], ["O", "8h", 0.2307, 0.3293, 0]], "relaxed_in": "r²SCAN", "starting_structure": "a guess, made by putting other elements into another crystal's structure, and relaxing or resizing it with learned potentials", "slab": {"atoms": 40, "thickness_A": 11.9, "surface_cell": {"a": 5.97, "b": 8.7, "gamma": 90.0}}}, "values": {"surface_energy_J_per_m2": 0.65, "work_function_eV": 4.87, "tensile_surface_stress_averaged_over_directions_N_per_m": 0.6, "outer_atoms_move_out_from_slab_middle_A": {"O": -0.39}, "moment_within_spheres_of_topmost_atoms_μB": {"Ru": 0.81}, "their_moment_within_spheres_in_the_crystal_μB": {"Ru": 1.07}}, "ground_state": {"method": "r²SCAN", "program": "dft", "energy_above_hull_meV_per_atom": 2, "magnetic_order": "ferromagnetic", "kind_of_order_is_decided_in_this_method": false}, "notes_on_the_results": {"notes": ["The remaining notes are on the crystal's structure and ground state.", "The magnetic order is undecided, since the lowest states are too close to rank with confidence.", "The Ru ions lie on a symmetry axis and, by a rough count from the net moment, may have their d level partly filled. Uniform strains that split it led to no clearly lower state, but no run started from a Jahn–Teller distortion that alternates from ion to ion. So r²SCAN could have missed a gap that needs such a distortion, or an order of the orbitals or charges.", "The ground state leaves out spin–orbit coupling, which is strong on Ru, and can change or remove the moments, and with them the order and any gap."]}, "run_times": {"this_property": ["The learned potential PET-OMat, first guess at the structure, which DFT may not use (10 atoms): 10 s on 4 vCPUs (AMD EPYC).", "The learned potential PET-OMat, screening and relaxations of candidate slabs, 3 runs (at most 96 atoms): from 72 s (1 face) to 6.1 min (12 faces) on 16 vCPUs (AMD EPYC), summing to 9.2 min.", "r²SCAN relaxation in a fixed cell, 5 runs (spin-polarised, cell with vacuum): from 59 s (30 atoms, 49 k-points, 5 steps) to 6.7 min (60 atoms, 28 k-points, 7 steps) on 16 vCPUs, summing to 15 min.", "r²SCAN single point, 10 runs (spin-polarised): from 56 s (10 atoms, 1,500 k-points) to 6.3 min (60 atoms, 60 k-points, cell with vacuum) on 16 vCPUs (AMD EPYC), summing to 24 min.", "Together these used 13 vCPU-hours.", "These runs were for 5 cuts of its faces together."]}}